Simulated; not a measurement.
{"formula": "Y2HfN3", "space_group": "Immm", "property": "relaxed structure and formation energy", "method": {"name": "r²SCAN", "program": "dft", "known_error": "On compounds other than oxides and halides in our tests, it missed measured formation enthalpies by 0.06 eV per atom and volumes by 1.6% on average. Its competing phases and elements may have used any of our builds. Put on one zero, their energies agreed within 0.13 meV per atom in nine of ten, but about one magnetic run in fifty ended in another state."}, "notes": ["A learned potential took the relaxation's first steps, and DFT finished it. No distortion of lower symmetry was looked for, except any that an order of spins or orbitals brings, so the crystal may be unstable against one.", "The values with spin–orbit coupling rest on a further run, with no atom moved. All the others leave it out.", "The hull is built from a list of measured and predicted phases of these elements, in the same method. Most of those were relaxed by a learned potential and then loosely by DFT, which in a few left the potential's cell as it was.", "In our tests the cohesive energies of 22 transition metals missed by 0.4 eV per atom on average, and a compound carries its elements' errors in proportion.", "The states at the Fermi level are averaged over about 0.1 eV.", "A label such as N1 counts that element's sites, in the structure's order.", "The formation energy is relative to hcp Y (ferromagnetic in r²SCAN, unlike the real metal; the moments lower that metal by about 40 meV per Y atom), hcp Hf and N₂ molecules."], "structure": {"cell": {"a": 3.338, "b": 4.76, "c": 10.132}, "sites": [["Y", "4i", 0, 0, 0.3331], ["Hf", "2a", 0, 0, 0], ["N", "2d", 0.5, 0, 0.5], ["N", "4j", 0.5, 0, 0.152]], "relaxed_in": "r²SCAN", "before_relaxation": {"source": "a calculated one, made by putting other elements into a structure from the Materials Project or the Crystallography Open Database and relaxing it with the learned potential PET-OMat", "space_group": "Immm", "cell": {"a": 3.346, "b": 4.76, "c": 10.157}, "sites": [["Y", "4i", 0, 0, 0.3333], ["Hf", "2a", 0, 0, 0], ["N", "2d", 0.5, 0, 0.5], ["N", "4j", 0.5, 0, 0.1519]]}}, "values": {"formation_energy_eV_per_atom": -1.958, "energy_above_hull_meV_per_atom": 22, "cohesive_energy_eV_per_atom": 6.79, "band_gap_eV": 0.0, "states_at_fermi_level_per_eV_per_atom": 0.18, "unenhanced_sommerfeld_coefficient_mJ_per_K2_per_mol_of_atoms": 0.42, "density_g_per_cm3": 8.22, "volume_Å3_per_atom": 13.41, "magnetic_order": "none", "formation_energy_with_spin_orbit_eV_per_atom": -1.956, "band_gap_with_spin_orbit_eV": 0.0, "states_at_fermi_level_with_spin_orbit_per_eV_per_atom": 0.18, "dimensions_of_bonding": 3, "is_polar": false, "nearest_neighbours_Å": {"Hf–N": 2.27, "Y–N": 2.38}, "neighbours": {"Y": "6 N (4 at 2.38 and 2 at 2.48 Å), 7 Y (2 at 3.34, 4 at 3.36 and 1 at 3.38 Å) and 5 Hf (4 at 3.36 and 1 at 3.38 Å) [YN₆ octahedron, angles 85 to 93°]", "Hf": "6 N (4 at 2.27 and 2 at 2.38 Å), 2 Hf at 3.34 Å and 10 Y (8 at 3.36 and 2 at 3.38 Å) [HfN₆ octahedron, angles 85 to 95°]", "N1": "4 Y at 2.38 Å and 2 Hf at 2.38 Å", "N2": "2 Hf at 2.27 Å and 4 Y (2 at 2.38 and 2 at 2.48 Å)"}, "lowest_mixture_of_other_formulas": [{"formula": "YHfN2", "space_group": "R-3m", "share_of_atoms": 0.5, "formation_energy_eV_per_atom": -1.979, "structure_is_from": "Alexandria"}, {"formula": "Y5HfN6", "space_group": "C2/m", "share_of_atoms": 0.5, "formation_energy_eV_per_atom": -1.98, "structure_is_from": "Alexandria"}], "energy_above_that_mixture_meV_per_atom": 22}, "notes_on_the_results": {"notes": ["Through its 6 N, Y shares edges with 7 Y and 5 Hf, and corners with 4 Y (Y–N–Y 173 to 180°) and 2 Hf. Through its 6 N, Hf shares edges with 10 Y and 2 Hf, and corners with 4 Y and 2 Hf (Hf–N–Hf 180°).", "Another structure of this formula, one from OQMD in space group P-3m1, lies 13 meV per atom below the crystal. That structure has a formation energy of −1.970 eV per atom and 13.4 Å³ per atom, and is listed with 6 atoms in its primitive cell. On its own mesh of k-points, that structure's gap is zero in r²SCAN.", "No lower state came from starting with parallel spins."]}, "run_times": {"relaxation_and_ground_state": ["r²SCAN single point, 5 runs (6 atoms): from 7 s (120 k-points, spin-polarised) to 12 s (1,125 k-points) on 4 vCPUs (AMD EPYC), summing to 45 s.", "r²SCAN relaxation (6 atoms, 480 k-points, 6 steps): 10 s on 4 vCPUs (AMD EPYC).", "r²SCAN relaxation (6 atoms, 1,125 k-points, 4 steps): 9 s on 16 vCPUs (AMD EPYC).", "r²SCAN single point with band energies (6 atoms, 540 k-points, bands at 408 k-points): 9 s on 16 vCPUs (AMD EPYC).", "r²SCAN single point with density of states (6 atoms, 243 k-points, 1,944-point k-mesh for the density of states): 11 s on 4 vCPUs (AMD EPYC).", "r²SCAN+SOC single point with density of states (6 atoms, 243 k-points, 1,944-point k-mesh for the density of states): 16 s on 16 vCPUs (AMD EPYC).", "Together these used 13 vCPU-minutes."]}}